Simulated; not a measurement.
{"formula": "MgIrIn", "space_group": "Fddd", "property": "plasma frequency and Fermi velocity", "method": {"name": "r²SCAN", "program": "The DFT code and BoltzTraP2 26.3.1", "known_error": "In our tests on 28 metals, its plasma frequencies missed the measured ones by 13% in the median and were mostly too high, most of all in the magnets Fe and FeSn, at 1.7 and 2.6 times the measured."}, "notes": ["BoltzTraP2 interpolated the bands from 3007 irreducible k-points. The sums over the Fermi surface are at 300 K, without spin–orbit coupling. The plasma frequency is Drude's, unscreened. All electrons are taken to have one mean free path λ, which isn't calculated. Correlations that make electrons heavier are left out."], "caution": "The crystal's structure or ground state is in some doubt; see the notes after the results.", "structure": {"origin_choice": 2, "cell": {"a": 5.206, "b": 10.06, "c": 17.794}, "sites": [["Mg", "16g", 0.125, 0.125, 0.0279], ["Ir", "16g", 0.125, 0.125, 0.4959], ["In", "16f", 0.125, 0.4733, 0.125]], "relaxed_in": "r²SCAN", "starting_structure": "a calculated one, made by putting other elements into a structure from the Materials Project or the Crystallography Open Database and relaxing it with the learned potential PET-OMat"}, "values": {"plasma_frequency_eV": 3.51, "rms_fermi_velocity_1e5_m_per_s": 5.16, "resistivity_times_mean_free_path_1e-16_ohm_m2": 22.7, "lowest_plasma_frequency_eV": 2.26, "highest_plasma_frequency_eV": 4.21, "resistivity_times_mean_free_path_along_best_axis_1e-16_ohm_m2": 15.4, "resistivity_times_mean_free_path_along_worst_axis_1e-16_ohm_m2": 41.2}, "ground_state": {"method": "r²SCAN", "program": "dft", "energy_above_hull_meV_per_atom": 57, "magnetic_order": "none"}, "notes_on_the_results": {"notes": ["The plasma frequency is 4.21 eV along c, 3.76 along a and 2.26 along b, with a root mean square of 3.51. On their own k-mesh, these sums have 0.34 states per eV and atom at the Fermi level.", "The resistivity times λ is 15.4 × 10⁻¹⁶ Ω m² along c, 23.5 along a and 41.2 along b, with a harmonic mean of 22.7.", "The remaining notes are on the crystal's structure and ground state.", "The crystal lies 57 meV per atom above another structure of this formula, one built by analogy with a form of MgRhIn, in space group P4_2/mmc."]}, "run_times": {"this_property": ["r²SCAN single point with band energies, 11 runs (12 atoms, 240 k-points): from 9 s (bands at 70 k-points) to 51 s (bands at 320 k-points) on 16 vCPUs, summing to 5.4 min.", "BoltzTraP2, band interpolation and Boltzmann transport, 5 runs (12 atoms, 6 bands): from 6 s (70 irreducible k-points) to 88 s (3,007 irreducible k-points) on 4 vCPUs (AMD EPYC), summing to 2.0 min.", "Together these used 94 vCPU-minutes."]}}